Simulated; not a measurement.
{"formula": "FePd3", "space_group": "Pm-3m", "property": "magnetic moments under pressure", "method": {"name": "r²SCAN, from cells of slightly less and more volume with the shape and atoms relaxed, at 0 K", "program": "dft", "known_error": "In our tests of r²SCAN on three strongly magnetic metals, the net moment's fall with pressure was within 12% of the measured one in two of them, but three times too small in YFe₂, and in 29 crystals whose d ln m/d ln V was 1 or more, another meta-GGA found no magnetic order in half, and typically differed by a factor of two in the rest."}, "notes": ["The remaining notes are on the crystal's structure and ground state.", "r²SCAN puts the magnetic metals Cr, Fe and Co too low in energy beside many of their compounds, so one that has been made can seem unstable, most of all where that element is among its competing phases.", "r²SCAN can give a metal moments that are too large, or that the real one lacks, and can choose the wrong order."], "values": {"log_moment_slope_with_log_volume": 0.11, "hydrostatic_bulk_modulus_GPa": 187}, "measured": ["The measured bulk modulus is 188 GPa, with its pressure derivative fixed at 4, at 300 K, by neutron diffraction under pressure, on a single crystal (Ridley et al., Journal of Applied Physics, 2019).", "Crystals usually soften as they warm, so a modulus that is measured at room temperature tends to lie below the true one at 0 K.", "Measured: bulk modulus 183 GPa (atomically ordered cubic (Cu3Au type), high-pressure powder neutron diffraction)."], "structure": {"cell": {"a": 3.861}, "sites": [["Fe", "1a", 0, 0, 0], ["Pd", "3c", 0, 0.5, 0.5]], "relaxed_in": "r²SCAN", "starting_structure": "a calculated one from the Materials Project"}, "ground_state": {"method": "r²SCAN", "program": "dft", "energy_above_hull_meV_per_atom": 2, "magnetic_order": "ferromagnetic"}, "notes_on_the_results": {"notes": ["With 2% less and more volume (steps of 0.02 in ln V), and the shape and atoms relaxed, in the same magnetic order, the pressure changes by +3.94 and −3.54 GPa, which is a bulk modulus of 187 GPa.", "The integral of the spin density's size, which is 1.23 μB per atom, changes by −0.23% when squeezed and by +0.19% when stretched, so d ln m/d ln V is 0.11. The net moment changes by −0.002 and +0.001 μB per formula unit."]}, "run_times": {"this_property": ["r²SCAN relaxation in a fixed cell, 3 runs (4 atoms, 3,456 k-points, spin-polarised, 1 step): 17 to 23 s each on 16 vCPUs, summing to 63 s."]}}